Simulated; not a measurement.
{"formula": "NiPtO3", "space_group": "R-3", "property": "refractive index and optical absorption", "method": {"name": "r²SCAN+U by independent particles, moved to HSE06's gap, without excitons, local fields, phonons or spin–orbit coupling", "program": "dft", "known_error": "We have no test on magnets, and in our tests on 54 other crystals with direct gaps over 1.2 eV, it missed the refractive index measured below the gap by 3% on average."}, "notes": ["In a magnet one shift for all transitions is crude, and those within an ion's own shell, which colour many such crystals, are missing. If p, d or f levels of Pt form a band edge, spin–orbit coupling mixes them, which can brighten a weak or forbidden transition, though not one that parity forbids.", "The onsets share the error of HSE06's gap. In our tests on 44 magnetic insulators of 3d metals, HSE06 missed the measured gap, mostly an edge of absorption, by 0.7 eV on average, and was usually too wide.", "The remaining notes are on the crystal's structure and ground state.", "In our tests on oxides of divalent Mn or Ni, the gap in r²SCAN with a U was mostly too narrow, by up to 1.8 eV.", "r²SCAN+U can choose the wrong magnetic order, or give one to a crystal that really has none."], "structure": {"cell": {"a": 5.165, "c": 13.751}, "sites": [["Ni", "6c", 0, 0, 0.1417], ["Pt", "6c", 0, 0, 0.3429], ["O", "18f", 0.0069, 0.3079, 0.2513]], "relaxed_in": "r²SCAN+U (U = 2.4 eV on Ni)", "starting_structure": "a calculated one from the Open Quantum Materials Database"}, "values": {"refractive_index_at_long_wavelengths": 2.53, "electronic_permittivity": 6.4, "refractive_index_at_589_nm": 2.66, "refractive_index_at_589_nm_by_polarisation": {"across c": 2.68, "along c": 2.63}, "birefringence_at_long_wavelengths": 0.054, "birefringence_at_589_nm": 0.054, "abbe_number": 15, "onset_of_direct_absorption_at_1_per_μm_eV": 3.61, "onset_above_band_gap_eV": 0.08, "onset_of_direct_absorption_at_10_per_μm_eV": 3.8, "direct_absorption_at_589_nm_per_μm": 0, "efficiency_of_an_ideal_solar_cell_0.5_μm_thick_by_direct_absorption_percent": 0.8}, "ground_state": {"method": "r²SCAN+U", "program": "dft", "energy_above_hull_meV_per_atom": 10, "magnetic_order": "antiferromagnetic"}, "notes_on_the_results": {"notes": ["Every transition is moved up by 1.26 eV, which makes the least direct gap 3.61 eV, as in HSE06. The band gap in HSE06 is 3.53 eV, and without phonons nothing is absorbed between the two.", "The transition across r²SCAN+U's least direct gap is weak: its Kane energy 2|p|²/m is 0.08 eV, as a mean over polarisations (0.07 across c and 0.09 along c). The first transition at that point whose mean Kane energy is 1 eV or more lies 2.08 eV higher.", "Up to 11 eV, the mean ε₂, smoothed by 0.1 eV, has a peak of 9.3 at 5.6 eV."]}, "run_times": {"this_property": ["HSE06 single point with band energies (20 atoms, 32 k-points, bands at 3 k-points, spin-polarised): 47 s on 16 vCPUs (AMD EPYC).", "r²SCAN+U single point with independent-particle optics, 2 runs (20 atoms, 196 k-points, spin-polarised): 27 s (1 k-point for the optics, 67 empty bands) and 18 min (91 empty bands, k·p interpolation between the k-points) on 16 vCPUs (AMD EPYC).", "Together these used 5.2 vCPU-hours."]}}